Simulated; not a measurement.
{"material": "amorphous SiO₂/largely crystalline HfO₂ with an oxide layer of 75% Y and 25% Mo", "family": "dipole layers between amorphous silica and largely crystalline hafnia", "design": {"dopant": "Y", "codopant": "Mo", "share": 25}, "added_cations_1e14_per_cm2": {"Mo": 1.81, "Y": 5.44}, "method": "Learned potentials made this structure. NEP89 quenched the two films, and PET-MAD relaxed them, and then, with every mass set to 25 u, melted the middle of the stack at 5000 K, held it at 3200 K for 4.5 ps, cooled it to 1400 K in 9 ps and then to 100 K, and relaxed it. r²SCAN at 500 eV (PAW, Γ point, dipole correction) then relaxed it for up to 12 steps, towards 0.12 eV/Å. Atoms tagged 0 stayed where the potentials put them, and those tagged 2 moved as one body. The undoped stacks' and crystalline oxides' values were calculated beforehand in the DFT code, with the same PAW files. A threshold shift is the vacuum step of a blank, which is the same stack with a layer of HfO₂, less this stack's.", "check_against_measurements": "This method missed its check: for six elements, differences between mean shifts were 0.32 V off, where 0.25 was allowed and predicting no change gives 0.44. That supports a large change's direction, and not its size. The other quantities are unchecked. No measured shift was compared for Mo. Measured with Y alone, in other stacks: −0.14 V for 0.1 nm of its oxide, and −0.22 V for 0.7 nm (Zheng et al., IEEE Transactions on Electron Devices, 2022).", "limits": "There is no silicon channel, gate metal or fixed charge, and the layer was put at the interface by hand. The potentials have no explicit long-range electrostatics. PET-MAD's energies favour large dipoles more than r²SCAN's do, so it probably exaggerates differences between layers. The slab's free faces can set its gap. The melt's height is fixed by an assumed volume for each oxide, which the added thickness mostly repeats.", "note": "This is one small glass. Its step scatters from glass to glass by 0.6 to 1.2 V, depending on the layer, so only the mean of many is a prediction. A state's shares are as the DFT code divides it among the atoms, and another division would give other shares.", "zero_of_the_shifts": "The blank only adds HfO₂ to HfO₂, which should shift nothing, yet its vacuum step lies 0.26 ± 0.05 V from that of the stack with no layer, for an unknown cause. So the zero of these shifts is unsure by about that much, and those from the blank were mostly more negative than the measured ones.", "threshold_shift_of_all_cells_V": {"mean": -0.419, "standard_error": 0.08, "cells": 128, "mean_from_the_stack_with_no_layer": -0.154}, "r2SCAN": {"vacuum_step_hafnia_less_silica_eV": -0.716, "slab_gap_eV": 2.46, "highest_filled_state_shares": {"O": 0.95, "Si": 0.0, "Hf": 0.04, "Y": 0.0, "Mo": 0.0}, "lowest_empty_state_shares": {"O": 0.37, "Si": 0.01, "Hf": 0.02, "Y": 0.01, "Mo": 0.59}, "threshold_shift_V": -1.228, "largest_force_left_eV_per_angstrom": 0.088, "dopants": {"Mo": {"effective_coordination_number": 4.1, "oxygen_bond_angstrom": 1.809, "share_of_its_oxygens_on_Si": 0.22, "share_of_its_oxygens_on_Hf": 0.33}, "Y": {"effective_coordination_number": 5.66, "oxygen_bond_angstrom": 2.273, "share_of_its_oxygens_on_Si": 0.26, "share_of_its_oxygens_on_Hf": 0.74}}, "Si_O_Si_bridges": 44, "oxygens_on_one_Si": 8, "O_O_bonds": 0}, "structure_from_the_learned_potentials": {"cell_angstrom": [10.5, 10.5, 30.0], "elements": "O O O O O Si Si O Si Si Si Si O O O O O O Si O O O Si O Si Si O Si Si O O O O O O Si O O O O Si O O O O Si Si Si O O O Si Si Si O O O O O O O Si O O O Si O O Si Si O O Hf Hf O Hf Hf O Hf O O O O O Hf O O O O Hf O O Hf Hf Hf Hf Hf O Hf O O Hf Hf O O O O O O O O Hf O O Hf O Hf O O O O O Hf O O Hf O O O O O Hf O O O O Hf O Hf O O O Hf O O Y O Y O Y O O O Y O O O O O Mo O Y O Mo Y O O", "tags": "11100010101011010011110001001100010111001110101101010011110111000111000021212112221112111112212111112221211122222222222121111112212221112112122211111111111111111111111", "positions_angstrom": [[7.294, 0.546, 10.096], [1.231, 8.004, 9.763], [7.801, 6.107, 12.18], [3.056, 2.138, 5.475], [9.836, 2.84, 7.768], [6.588, 8.017, 8.725], [9.273, 5.611, 11.802], [6.633, 6.939, 7.52], [2.804, 8.257, 9.517], [5.746, 5.693, 7.032], [5.301, 3.372, 11.494], [9.728, 3.36, 6.214], [9.43, 9.892, 10.825], [2.668, 1.961, 14.094], [7.892, 8.933, 8.57], [1.276, 2.908, 12.004], [4.562, 0.267, 6.642], [6.863, 2.815, 7.708], [6.357, 6.426, 11.537], [9.48, 4.094, 11.181], [6.344, 2.201, 12.13], [6.498, 7.186, 10.105], [1.737, 2.535, 6.309], [1.404, 1.349, 7.385], [3.181, 6.99, 6.888], [0.67, 6.519, 10.036], [0.522, 5.616, 8.717], [4.098, 9.515, 7.509], [9.307, 0.126, 12.3], [3.792, 9.144, 13.537], [2.936, 9.624, 8.661], [5.341, 8.984, 8.398], [10.031, 4.957, 6.339], [10.2, 10.266, 13.589], [1.696, 6.51, 6.487], [10.4, 2.733, 11.238], [3.596, 8.342, 10.91], [1.983, 7.232, 13.436], [3.284, 7.019, 8.523], [5.412, 4.876, 8.394], [2.676, 3.074, 17.718], [0.317, 1.939, 9.888], [5.7, 4.932, 11.473], [1.871, 3.975, 7.077], [3.879, 3.198, 12.152], [6.883, 3.196, 6.113], [1.419, 5.842, 12.83], [2.512, 3.118, 13.036], [3.531, 8.483, 6.386], [2.208, 4.641, 13.567], [0.426, 2.668, 5.353], [4.544, 8.792, 12.148], [5.512, 3.273, 8.508], [0.095, 1.511, 8.34], [9.691, 6.667, 10.648], [7.282, 4.521, 14.312], [1.607, 5.824, 11.193], [10.296, 5.722, 13.067], [6.562, 4.777, 5.984], [5.317, 10.176, 11.688], [9.403, 1.757, 12.085], [8.545, 10.17, 9.428], [9.449, 0.382, 8.243], [4.343, 6.039, 6.308], [8.344, 2.953, 5.505], [6.609, 0.626, 11.58], [5.35, 2.784, 10.001], [5.532, 7.51, 12.421], [0.892, 5.282, 7.179], [4.426, 1.811, 6.266], [4.299, 2.592, 7.689], [5.72, 2.302, 5.418], [7.349, 1.763, 24.217], [8.968, 5.46, 19.186], [2.096, 0.62, 24.636], [0.302, 8.03, 20.367], [3.849, 1.77, 24.217], [2.245, 6.967, 20.141], [9.92, 3.398, 16.744], [2.093, 5.873, 24.644], [0.346, 3.023, 22.638], [9.096, 8.313, 24.586], [5.381, 4.31, 20.868], [5.805, 4.38, 17.077], [3.903, 2.955, 20.6], [5.601, 0.619, 24.64], [2.178, 3.917, 21.041], [9.022, 6.864, 20.693], [2.105, 9.452, 20.91], [7.514, 2.717, 20.502], [7.284, 4.142, 19.137], [0.344, 5.548, 22.83], [3.844, 7.023, 24.214], [5.519, 0.276, 19.476], [9.097, 9.681, 23.108], [5.518, 8.43, 17.359], [7.322, 7.996, 20.497], [5.767, 1.761, 20.885], [7.138, 5.44, 16.01], [8.979, 9.34, 20.815], [9.094, 5.871, 24.647], [0.346, 1.766, 24.217], [5.598, 9.684, 23.111], [5.873, 1.693, 15.037], [5.596, 5.875, 24.644], [9.999, 2.159, 14.868], [4.431, 6.784, 18.082], [5.642, 9.442, 21.031], [7.349, 0.298, 22.819], [5.596, 3.062, 24.591], [9.097, 3.058, 24.6], [2.096, 9.687, 23.108], [2.093, 8.314, 24.58], [0.345, 8.274, 22.627], [7.347, 7.02, 24.216], [0.345, 0.301, 22.822], [9.096, 4.43, 23.125], [7.356, 3.021, 22.638], [5.592, 8.316, 24.586], [5.491, 6.897, 20.578], [3.847, 8.275, 22.628], [0.153, 6.582, 18.813], [5.62, 5.382, 19.088], [3.735, 1.173, 19.682], [3.759, 2.224, 16.869], [6.078, 2.264, 16.948], [7.947, 2.765, 16.35], [7.351, 8.27, 22.63], [3.845, 5.548, 22.831], [3.595, 4.087, 18.732], [3.85, 0.301, 22.824], [5.596, 4.436, 23.122], [2.098, 3.061, 24.592], [10.028, 3.766, 18.651], [9.081, 4.203, 20.99], [4.046, 8.892, 15.973], [0.344, 7.022, 24.214], [4.266, 6.328, 14.856], [3.815, 8.068, 20.567], [9.095, 0.615, 24.638], [8.949, 5.219, 16.844], [7.348, 5.547, 22.83], [2.093, 4.434, 23.12], [3.848, 3.023, 22.635], [7.254, 6.615, 18.784], [3.916, 0.599, 15.202], [1.609, 4.044, 16.929], [2.202, 10.438, 18.679], [1.747, 2.144, 18.698], [7.72, 2.489, 14.125], [0.321, 9.393, 18.883], [1.603, 10.473, 16.0], [7.694, 0.1, 12.706], [0.342, 2.844, 20.425], [10.161, 1.358, 17.219], [5.386, 0.197, 17.26], [9.241, 9.832, 16.1], [9.103, 1.522, 20.3], [7.018, 1.52, 18.686], [10.429, 0.433, 15.521], [6.969, 9.213, 18.806], [8.912, 0.013, 18.739], [2.036, 7.196, 16.188], [3.172, 7.594, 14.894], [2.16, 6.035, 18.104], [6.589, 7.356, 16.12], [4.07, 9.209, 18.911]]}, "structure_after_r2SCAN": {"cell_angstrom": [10.5, 10.5, 30.0], "elements": "O O O O O Si Si O Si Si Si Si O O O O O O Si O O O Si O Si Si O Si Si O O O O O O Si O O O O Si O O O O Si Si Si O O O Si Si Si O O O O O O O Si O O O Si O O Si Si O O Hf Hf O Hf Hf O Hf O O O O O Hf O O O O Hf O O Hf Hf Hf Hf Hf O Hf O O Hf Hf O O O O O O O O Hf O O Hf O Hf O O O O O Hf O O Hf O O O O O Hf O O O O Hf O Hf O O O Hf O O Y O Y O Y O O O Y O O O O O Mo O Y O Mo Y O O", "tags": "11100010101011010011110001001100010111001110101101010011110111000111000021212112221112111112212111112221211122222222222121111112212221112112122211111111111111111111111", "positions_angstrom": [[7.315, 0.524, 10.072], [1.254, 7.949, 9.83], [7.822, 6.028, 12.175], [3.056, 2.138, 5.475], [9.836, 2.84, 7.768], [6.588, 8.017, 8.725], [9.288, 5.495, 11.825], [6.633, 6.939, 7.52], [2.806, 8.248, 9.518], [5.746, 5.693, 7.032], [5.337, 3.316, 11.501], [9.728, 3.36, 6.214], [9.453, 9.795, 10.757], [2.735, 1.784, 14.062], [7.892, 8.933, 8.57], [1.321, 2.766, 12.014], [4.562, 0.267, 6.642], [6.863, 2.815, 7.708], [6.392, 6.371, 11.519], [9.504, 3.98, 11.198], [6.378, 2.12, 12.095], [6.534, 7.163, 10.095], [1.737, 2.535, 6.309], [1.404, 1.349, 7.385], [3.181, 6.99, 6.888], [0.696, 6.454, 10.072], [0.522, 5.616, 8.717], [4.098, 9.515, 7.509], [9.344, -0.021, 12.246], [3.779, 9.014, 13.487], [2.936, 9.624, 8.661], [5.341, 8.984, 8.398], [10.031, 4.957, 6.339], [10.221, 10.021, 13.496], [1.696, 6.51, 6.487], [10.439, 2.633, 11.26], [3.649, 8.286, 10.873], [1.972, 7.111, 13.346], [3.284, 7.019, 8.523], [5.412, 4.876, 8.394], [2.71, 2.682, 17.573], [0.354, 1.903, 9.877], [5.713, 4.887, 11.457], [1.871, 3.975, 7.077], [3.919, 3.121, 12.157], [6.883, 3.196, 6.113], [1.432, 5.684, 12.811], [2.56, 2.972, 13.046], [3.531, 8.483, 6.386], [2.218, 4.495, 13.568], [0.426, 2.668, 5.353], [4.574, 8.719, 12.124], [5.512, 3.273, 8.508], [0.095, 1.511, 8.34], [9.724, 6.573, 10.695], [7.38, 4.237, 14.182], [1.621, 5.67, 11.174], [10.318, 5.571, 13.082], [6.562, 4.777, 5.984], [5.34, 10.108, 11.666], [9.46, 1.613, 12.07], [8.557, 10.15, 9.407], [9.449, 0.382, 8.243], [4.343, 6.039, 6.308], [8.344, 2.953, 5.505], [6.627, 0.558, 11.55], [5.37, 2.766, 9.992], [5.584, 7.462, 12.401], [0.892, 5.282, 7.179], [4.426, 1.811, 6.266], [4.299, 2.592, 7.689], [5.72, 2.302, 5.418], [7.352, 1.3, 24.061], [9.003, 5.055, 19.062], [2.099, 0.157, 24.481], [0.325, 7.616, 20.218], [3.852, 1.307, 24.061], [2.266, 6.531, 19.998], [9.987, 3.054, 16.628], [2.096, 5.41, 24.489], [0.349, 2.56, 22.482], [9.099, 7.85, 24.43], [5.421, 3.864, 20.708], [5.825, 4.035, 16.912], [3.922, 2.529, 20.458], [5.604, 0.156, 24.484], [2.185, 3.468, 20.88], [9.043, 6.438, 20.569], [2.112, 8.994, 20.759], [7.516, 2.306, 20.344], [7.313, 3.717, 18.954], [0.347, 5.086, 22.674], [3.847, 6.56, 24.059], [5.519, -0.137, 19.336], [9.1, 9.218, 22.952], [5.535, 8.048, 17.228], [7.336, 7.562, 20.353], [5.77, 1.327, 20.737], [7.2, 5.095, 15.903], [8.98, 8.914, 20.645], [9.097, 5.408, 24.492], [0.348, 1.303, 24.062], [5.601, 9.221, 22.956], [5.928, 1.379, 14.928], [5.599, 5.412, 24.488], [10.073, 1.846, 14.799], [4.45, 6.38, 17.934], [5.643, 9.008, 20.871], [7.352, -0.165, 22.664], [5.599, 2.599, 24.436], [9.1, 2.595, 24.444], [2.098, 9.224, 22.952], [2.096, 7.852, 24.424], [0.348, 7.812, 22.472], [7.35, 6.557, 24.061], [0.348, -0.162, 22.666], [9.099, 3.967, 22.969], [7.359, 2.558, 22.483], [5.595, 7.853, 24.43], [5.5, 6.472, 20.423], [3.85, 7.812, 22.472], [0.173, 6.193, 18.674], [5.644, 4.971, 18.939], [3.724, 0.749, 19.548], [3.829, 1.86, 16.757], [6.123, 1.916, 16.842], [7.986, 2.435, 16.257], [7.354, 7.807, 22.474], [3.848, 5.085, 22.676], [3.608, 3.682, 18.601], [3.853, -0.162, 22.668], [5.599, 3.973, 22.966], [2.101, 2.598, 24.436], [10.128, 3.407, 18.528], [9.088, 3.753, 20.833], [4.055, 8.579, 15.88], [0.347, 6.559, 24.058], [4.276, 6.102, 14.655], [3.826, 7.648, 20.416], [9.098, 0.152, 24.482], [9.015, 4.854, 16.727], [7.351, 5.084, 22.675], [2.096, 3.971, 22.965], [3.851, 2.56, 22.479], [7.282, 6.195, 18.646], [3.962, 0.312, 15.088], [1.662, 3.656, 16.768], [2.224, 10.025, 18.483], [1.759, 1.724, 18.495], [7.792, 2.196, 14.07], [0.345, 8.996, 18.739], [1.656, 10.137, 15.906], [7.725, -0.008, 12.647], [0.352, 2.387, 20.278], [10.154, 0.99, 17.122], [5.423, -0.181, 17.113], [9.297, 9.446, 15.975], [9.099, 1.104, 20.134], [7.03, 1.109, 18.552], [10.466, 0.096, 15.455], [6.972, 8.793, 18.658], [8.916, -0.419, 18.6], [2.051, 6.818, 16.09], [3.158, 7.335, 14.818], [2.182, 5.626, 17.977], [6.613, 6.988, 15.991], [4.076, 8.801, 18.753]]}, "run_times": ["melt and quench of 2 cells with the learned potential PET-MAD, 64 runs (167 atoms): 3,238 to 5,527 s each on 4 vCPUs (AMD EPYC, Intel Xeon).", "r²SCAN relaxation, 128 runs (167 atoms): 131 to 953 s each on 16 vCPUs (AMD EPYC, Intel Xeon).", "HSE06 single point, 4 runs (167 atoms): 482 to 805 s each on 16 vCPUs (AMD EPYC, Intel Xeon)."]}